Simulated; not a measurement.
{"formula": "HgIn2Te4", "space_group": "I-42m", "property": "the elastic constants, and the bulk, shear and Young's moduli", "method": {"name": "small strains, starting from the crystal as relaxed in BEEF-vdW", "program": "VASP 6.6.1", "run_in": "BEEF-vdW", "as_run": ["VASP strained the relaxed crystal, in BEEF-vdW."], "in_general": "The cell is strained slightly along each independent direction, its atoms are relaxed, and the elastic constants are read from the stresses, in the ground state's own method and magnetic order. The moduli are Hill's means for a dense polycrystal at 0 K. They say how a perfect crystal gives at first, and nothing of when it yields or breaks. Our DFT code, VASP or ABINIT gives the forces and stresses, and our own scripts fit the constants to them. Outside our DFT code they also relax the atoms, and they correct VASP's stress for its cutoff.", "caveats": ["Two orderings of Hg and In have been reported. This is the one in I-42m, and the one in I-4 is calculated apart."]}, "notes": ["VASP strained the relaxed crystal, in BEEF-vdW."], "structure": {"cell": {"a": 6.372, "c": 13.07}, "sites": [["Hg", "2a", 0, 0, 0], ["In", "4d", 0, 0.5, 0.25], ["Te", "8i", 0.2797, 0.2797, 0.1148]], "relaxed_in": "BEEF-vdW", "starting_structure": "a guess, made by ordering Hg and In as in a defect stannite, in the cell of an entry of the Crystallography Open Database"}, "values": {"bulk_modulus_in_GPa": 22, "shear_modulus_in_GPa": 12, "Young's_modulus_in_GPa": 30}, "notes_on_the_results": {"notes": ["Elastic constants in GPa (atoms relaxed under strains of about 1%, x along a and y in the plane of a and b): C₁₁ = 32.7, C₁₂ = 20.9, C₁₃ = 14.8, C₃₃ = 29.1, C₄₄ = 14.6, C₆₆ = 21.1.", "A polycrystal, by Hill's mean: bulk modulus 21.5 GPa, shear modulus 11.8 GPa, Young's modulus 30.0 GPa, Poisson's ratio 0.27."]}, "run_times": {"this_calculation": ["The learned potential PET-OMat, finite-difference Hessian to precondition DFT's relaxation, 4 runs (7 atoms): 10 to 11 s each on 4 vCPUs (AMD EPYC), summing to 42 s.", "VASP, BEEF-vdW relaxation in a fixed cell for the elastic constants, 4 runs (7 atoms, 11×11×11 k-mesh, 3 steps): 13 to 32 min each on 16 vCPUs (AMD EPYC), summing to 89 min.", "Together these used 24 vCPU-hours."]}}